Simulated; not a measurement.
{"series": "Rh(CH2CHCHCH2)* → Rh* + CH2CHCHCH2*, on the clean faces of conductors", "what_changes": "the face", "about": "These values are gathered from the members' own records, and the series may have further members that aren't given here. A pair of members is compared in the methods that have both. The methods disagree on it if two put it in opposite orders, each by more than any stated margin, and it's otherwise too close to tell if one is within that margin. Signs are counted likewise. A percentage is null where the mean size is within the margin. Agreement between methods doesn't show that they're right.", "quantities": [{"quantity": "the reaction's energy, in eV", "methods_and_checks": ["Plane-wave PAW DFT. rev-vdW-DF2 made the structures and vibrations, from starts that learned potentials proposed, and r²SCAN+rVV10, optB88-vdW and RPBE are single points on those structures. optB88-vdW is close kin to rev-vdW-DF2, so their agreement shows little, and RPBE has no dispersion, so it binds large fragments too weakly. A star marks what is adsorbed. Each fragment is alone in its cell on a clean face, where a film that grows is crowded and rough. Energies are electronic, with no zero-point energy unless they say so. Against 9 binding energies of H, O and small molecules on Ru, Rh and Ir, derived from measurements, the mean absolute error was 0.33 eV (29% of the mean size) in rev-vdW-DF2, 0.49 (43%) in r²SCAN+rVV10, 0.33 (29%) in optB88-vdW and 0.29 (25%) in RPBE. In rev-vdW-DF2, all of them were too strong. RPBE's error is mostly that of NH₃ and two alkanes, which it binds too weakly or not at all. In rev-vdW-DF2, 7 differences between them of over 0.2 eV (0.61 on average) were 25% off, and 100% had the right sign. So rev-vdW-DF2 missed our pass mark (0.2 eV and 25%, with differences under 50% off and 85% right in sign). Trends between faces are barely tested. No measured case had a halogen, a precursor or a large ligand, or was on Mo or a compound. In all 26 whole reactions that were checked against tabulated enthalpies (of metal halides, carbonyls and RuO₄), all four methods put the way from the gaseous precursor to the film too far uphill, by a mean 1.6 to 1.9 eV a molecule (47% to 57% of the mean size). Their spread doesn't show this error, and how it's shared among the steps is unknown."], "members": [{"member": "Rh(100)", "rev-vdW-DF2": -0.13, "r²SCAN+rVV10": -0.14, "optB88-vdW": -0.15, "RPBE": -0.02}, {"member": "Rh(111)", "rev-vdW-DF2": 0.13, "r²SCAN+rVV10": 0.11, "optB88-vdW": 0.14, "RPBE": 0.28}, {"member": "Rh(211)", "rev-vdW-DF2": -0.09, "r²SCAN+rVV10": -0.17, "optB88-vdW": -0.07, "RPBE": -0.06}], "agreement": {"margin": 0.05, "all methods but RPBE": {"on_each_member's_sign": {"agree": 3, "disagree": 0}, "on_each_pair's_order": {"agree": 2, "disagree": 0, "too_close_to_tell": 1}}, "all methods": {"on_each_member's_sign": {"agree": 2, "disagree": 0, "too_close_to_tell": 1}, "on_each_pair's_order": {"agree": 2, "disagree": 0, "too_close_to_tell": 1}}, "r²SCAN+rVV10 against rev-vdW-DF2": {"on_each_member's_sign": {"agree": 3, "disagree": 0}, "on_each_pair's_order": {"agree": 2, "disagree": 0, "too_close_to_tell": 1}, "mean_difference": -0.0367, "mean_absolute_difference_as_percent_of_the_mean_size": 31.4, "mean_absolute_difference_in_changes_between_members_as_percent_of_their_mean_size": 26.9}, "optB88-vdW against rev-vdW-DF2": {"on_each_member's_sign": {"agree": 3, "disagree": 0}, "on_each_pair's_order": {"agree": 2, "disagree": 0, "too_close_to_tell": 1}, "mean_difference": 0.00333, "mean_absolute_difference_as_percent_of_the_mean_size": 14.3, "mean_absolute_difference_in_changes_between_members_as_percent_of_their_mean_size": 15.4}, "RPBE against rev-vdW-DF2": {"on_each_member's_sign": {"agree": 2, "disagree": 0, "too_close_to_tell": 1}, "on_each_pair's_order": {"agree": 2, "disagree": 0, "too_close_to_tell": 1}, "mean_difference": 0.0967, "mean_absolute_difference_as_percent_of_the_mean_size": 82.9, "mean_absolute_difference_in_changes_between_members_as_percent_of_their_mean_size": 46.2}}}, {"quantity": "the barrier, as the rise from the reactants to the highest of them, the top and the products, in eV", "methods_and_checks": ["Plane-wave PAW DFT. rev-vdW-DF2 made the structures and vibrations, from starts that learned potentials proposed, and r²SCAN+rVV10, optB88-vdW and RPBE are single points on those structures. optB88-vdW is close kin to rev-vdW-DF2, so their agreement shows little, and RPBE has no dispersion, so it binds large fragments too weakly. A star marks what is adsorbed. Each fragment is alone in its cell on a clean face, where a film that grows is crowded and rough. Energies are electronic, with no zero-point energy unless they say so. Against 15 barriers of small molecules on Ru, Rh, Ir and NiAl, derived from measurements (three are those of functionals that match molecular beams, one of them RPBE), the mean absolute error was 0.41 eV (46% of the mean size) in rev-vdW-DF2, 0.50 (55%) in r²SCAN+rVV10, 0.35 (39%) in optB88-vdW and 0.16 (18%) in RPBE. On average rev-vdW-DF2 put the 7 from the gas 0.56 eV (77%) too low, the 5 splittings on the surface 0.29 eV (31%) too low and the 3 recombinations 0.28 eV (22%) too high. In rev-vdW-DF2, 29 differences between them of over 0.2 eV (0.87 on average) were 58% off, and 86% had the right sign. So rev-vdW-DF2 missed our pass mark (0.2 eV and 25%, with differences under 50% off and 85% right in sign). RPBE met it. Trends between faces are barely tested. No measured case had a halogen, a precursor or a large ligand, or was on Mo or a silicide. In all 26 whole reactions that were checked against tabulated enthalpies (of metal halides, carbonyls and RuO₄), all four methods put the way from the gaseous precursor to the film too far uphill, by a mean 1.6 to 1.9 eV a molecule (47% to 57% of the mean size). Their spread doesn't show this error, and how it's shared among the steps is unknown."], "members": [{"member": "Rh(100)", "rev-vdW-DF2": 0.29, "r²SCAN+rVV10": 0.25, "optB88-vdW": 0.29, "RPBE": 0.46}, {"member": "Rh(111)", "note": "On a rigid slab the saddle has no imaginary mode, so its lowest one is left out of the rates.", "rev-vdW-DF2": 0.41, "r²SCAN+rVV10": 0.41, "optB88-vdW": 0.45, "RPBE": 0.66}, {"member": "Rh(211)", "note": "The saddle's mode hardly changes the reacting Rh–C distance, so it's mainly another motion, such as a turn, a slide or an approach to the slab.", "rev-vdW-DF2": 0.33, "r²SCAN+rVV10": 0.29, "optB88-vdW": 0.37, "RPBE": 0.41}], "agreement": {"margin": 0.05, "all methods but RPBE": {"on_each_member's_sign": {"agree": 3, "disagree": 0}, "on_each_pair's_order": {"agree": 2, "disagree": 0, "too_close_to_tell": 1}}, "all methods": {"on_each_member's_sign": {"agree": 3, "disagree": 0}, "on_each_pair's_order": {"agree": 2, "disagree": 0, "too_close_to_tell": 1}}, "r²SCAN+rVV10 against rev-vdW-DF2": {"on_each_member's_sign": {"agree": 3, "disagree": 0}, "on_each_pair's_order": {"agree": 2, "disagree": 0, "too_close_to_tell": 1}, "mean_difference": -0.0267, "mean_absolute_difference_as_percent_of_the_mean_size": 7.8, "mean_absolute_difference_in_changes_between_members_as_percent_of_their_mean_size": 33.3}, "optB88-vdW against rev-vdW-DF2": {"on_each_member's_sign": {"agree": 3, "disagree": 0}, "on_each_pair's_order": {"agree": 2, "disagree": 0, "too_close_to_tell": 1}, "mean_difference": 0.0267, "mean_absolute_difference_as_percent_of_the_mean_size": 7.8, "mean_absolute_difference_in_changes_between_members_as_percent_of_their_mean_size": 33.3}, "RPBE against rev-vdW-DF2": {"on_each_member's_sign": {"agree": 3, "disagree": 0}, "on_each_pair's_order": {"agree": 2, "disagree": 0, "too_close_to_tell": 1}, "mean_difference": 0.167, "mean_absolute_difference_as_percent_of_the_mean_size": 48.5, "mean_absolute_difference_in_changes_between_members_as_percent_of_their_mean_size": 141.7}}}]}